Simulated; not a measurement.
{"formula": "Ba3SrCa2Mo2O12", "space_group": "P-4m2", "property": "quasiparticle band gap", "method": {"name": "G₀W₀ from r²SCAN, without phonons or spin–orbit coupling, but for the values that name the coupling", "program": "dft", "known_error": "In our tests on 47 oxides of early transition metals, G₀W₀ from r²SCAN was nearly always too wide: by 0.3 eV on average against ten band gaps, and by 1.2 against 37 edges of absorption. With Ti, V or Cr that is probably partly because our basis is incomplete."}, "notes": ["Whether the gap is direct is left open, since the calculated cell is nearly 2 copies of a smaller one, whose bands it folds together.", "For the gap with spin–orbit coupling, each band edge is moved as the coupling moves it in r²SCAN.", "Excitons absorb light below this gap: by some tens of meV in a covalent semiconductor, by up to several tenths of an eV in an oxide, and by 1 to 4 eV where molecular ions or separate groups, such as NO₂⁻ or VO₄³⁻, hold them.", "The DFT code gives the quasiparticle levels, and our own scripts extrapolate them in plane waves and k-points and interpolate them onto a denser mesh of k-points."], "values": {"band_gap_eV": 3.88, "gap_type": null, "least_direct_gap_eV": null, "numerical_error_eV": 0.07, "quasiparticle_weight_at_valence_top": 0.74, "quasiparticle_weight_at_conduction_bottom": 0.79, "gap_between_the_same_states_in_r²SCAN_eV": 2.48, "gap_between_the_same_states_with_bare_exchange_eV": 12.5, "band_gap_with_spin_orbit_eV": 3.87}, "structure": {"cell": {"a": 5.909, "c": 8.354}, "sites": [["Ba", "1a", 0, 0, 0], ["Ba", "1b", 0.5, 0.5, 0], ["Ba", "1c", 0.5, 0.5, 0.5], ["Sr", "1d", 0, 0, 0.5], ["Ca", "2g", 0, 0.5, 0.2493], ["Mo", "2g", 0, 0.5, 0.7463], ["O", "2g", 0, 0.5, 0.5184], ["O", "2g", 0, 0.5, 0.9771], ["O", "8l", 0.2281, 0.2693, 0.7462]], "relaxed_in": "r²SCAN", "starting_structure": "a calculated one from the Materials Project"}, "ground_state": {"method": "r²SCAN", "program": "dft", "energy_above_hull_meV_per_atom": 18, "band_gap_eV": 2.48, "magnetic_order": "none"}, "notes_on_the_results": {"notes": ["On 27 k-points, with the screening and the empty bands cut off at 100 eV, G₀W₀'s gap is an unconverged 3.66 eV. Extrapolating the mesh, from 8 and 27 points, changes that by +0.01 eV. Extrapolating the basis, by runs with harder PAW files and cutoffs of up to 260 eV on a coarser mesh, and by a remainder that is fitted to higher cutoffs in small cells, changes it by +0.21 eV. The numerical error is about ±0.07 eV, mostly from the basis.", "Spin–orbit coupling changes r²SCAN's gap by under 0.02 eV."]}, "run_times": {"this_property": ["G₀W₀@r²SCAN quasiparticle energies with their ground state, 4 runs (20 atoms): from 21 s (2 k-points, 742 bands, 100 eV screening cutoff) to 88 s (2 k-points, 1,484 bands, 165 eV screening cutoff) on 4 vCPUs (Intel Xeon), summing to 3.9 min.", "G₀W₀@r²SCAN quasiparticle energies with their ground state, 2 runs (20 atoms): 94 s (3×3×3 k-mesh, 742 bands, 100 eV screening cutoff) and 4.2 min (2 k-points, 2,857 bands, 260 eV screening cutoff) on 16 vCPUs (Intel Xeon).", "r²SCAN single point with band energies (20 atoms, 36 k-points, bands at 6 k-points): 21 s on 4 vCPUs (Intel Xeon).", "r²SCAN+SOC single point with band energies (20 atoms, 36 k-points, with a search for the band edges over many further k-points): 34 s on 16 vCPUs (Intel Xeon).", "Together these used 2.0 vCPU-hours."]}}